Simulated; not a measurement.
{"series": "The ions of MF4(NH2), in the gas", "what_changes": "the central atom, M", "about": "These values are gathered from the members' own records, and the series may have further members that aren't given here. A pair of members is compared in the methods that have both. The methods disagree on it if two put it in opposite orders, each by more than any stated margin, and it's otherwise too close to tell if one is within that margin. Signs are counted likewise. A percentage is null where the mean size is within the margin. Agreement between methods doesn't show that they're right.", "quantities": [{"quantity": "the vertical ionisation energy, in eV", "methods_and_checks": ["Single points in PySCF, in a triple-zeta basis with diffuse functions (quadruple zeta for CCSD(T)), on ωB97X-D3(BJ) structures, with a shared spin–orbit shift and, unless the value is vertical, zero-point energy. A member may never have been made. The check that follows covers only the members that are marked as within it. On 24 measured vertical ionisation energies of transition metals' compounds (d⁰ and d¹⁰ halides and oxides, metallocenes and two carbonyls), ωB97M-V is off by a mean of 0.22 eV (2.3%), which passes the limit of 5% that was set beforehand, as do its trends."], "members": [{"member": "TaF4(NH2)", "ωB97M-V": 11.34, "PBE0-D3(BJ)": 11.2, "r²SCAN-D4": 11.05, "B2GP-PLYP-D3(BJ)": 11.31, "CCSD(T)": 11.39}, {"member": "MoF4(NH2)", "note": "CCSD(T) is unsure, since its triples move it by 0.69 eV for this value.", "ωB97M-V": 9.93, "PBE0-D3(BJ)": 9.78, "r²SCAN-D4": 9.31, "B2GP-PLYP-D3(BJ)": 9.55, "CCSD(T)": 9.72}, {"member": "WF4(NH2)", "ωB97M-V": 9.06, "PBE0-D3(BJ)": 8.92, "r²SCAN-D4": 8.57, "B2GP-PLYP-D3(BJ)": 8.8, "CCSD(T)": 8.91}], "agreement": {"margin": 0.05, "all methods": {"on_each_member's_sign": {"agree": 3, "disagree": 0}, "on_each_pair's_order": {"agree": 3, "disagree": 0}}, "PBE0-D3(BJ) against ωB97M-V": {"on_each_member's_sign": {"agree": 3, "disagree": 0}, "on_each_pair's_order": {"agree": 3, "disagree": 0}, "mean_difference": -0.143, "mean_absolute_difference_as_percent_of_the_mean_size": 1.4, "mean_absolute_difference_in_changes_between_members_as_percent_of_their_mean_size": 0.4}, "r²SCAN-D4 against ωB97M-V": {"on_each_member's_sign": {"agree": 3, "disagree": 0}, "on_each_pair's_order": {"agree": 3, "disagree": 0}, "mean_difference": -0.467, "mean_absolute_difference_as_percent_of_the_mean_size": 4.6, "mean_absolute_difference_in_changes_between_members_as_percent_of_their_mean_size": 14.5}, "B2GP-PLYP-D3(BJ) against ωB97M-V": {"on_each_member's_sign": {"agree": 3, "disagree": 0}, "on_each_pair's_order": {"agree": 3, "disagree": 0}, "mean_difference": -0.223, "mean_absolute_difference_as_percent_of_the_mean_size": 2.2, "mean_absolute_difference_in_changes_between_members_as_percent_of_their_mean_size": 15.4}, "CCSD(T) against ωB97M-V": {"on_each_member's_sign": {"agree": 3, "disagree": 0}, "on_each_pair's_order": {"agree": 3, "disagree": 0}, "mean_difference": -0.103, "mean_absolute_difference_as_percent_of_the_mean_size": 1.4, "mean_absolute_difference_in_changes_between_members_as_percent_of_their_mean_size": 11.4}}}, {"quantity": "the adiabatic ionisation energy, in eV", "methods_and_checks": ["Single points in PySCF, in a triple-zeta basis with diffuse functions (quadruple zeta for CCSD(T)), on ωB97X-D3(BJ) structures, with a shared spin–orbit shift and, unless the value is vertical, zero-point energy. A member may never have been made. Each ion has the lowest form that any start reached. Other isomers weren't searched for, and may lie lower. The check that follows covers only the members that are marked as within it. On 23 measured adiabatic ionisation energies of transition metals' compounds (small oxides, carbonyls, Cp compounds and three monofluorides), ωB97M-V is off by a mean of 0.22 eV (2.9%), which passes the limit of 5% that was set beforehand, as do its trends."], "members": [{"member": "TaF4(NH2)", "ωB97M-V": 10.02, "PBE0-D3(BJ)": 9.91, "r²SCAN-D4": 9.82, "B2GP-PLYP-D3(BJ)": 9.99, "CCSD(T)": 10.04}, {"member": "MoF4(NH2)", "ωB97M-V": 9.58, "PBE0-D3(BJ)": 9.43, "r²SCAN-D4": 9.1, "B2GP-PLYP-D3(BJ)": 9.33, "CCSD(T)": 9.45}, {"member": "WF4(NH2)", "ωB97M-V": 8.6, "PBE0-D3(BJ)": 8.45, "r²SCAN-D4": 8.19, "B2GP-PLYP-D3(BJ)": 8.43, "CCSD(T)": 8.55}], "agreement": {"margin": 0.05, "all methods": {"on_each_member's_sign": {"agree": 3, "disagree": 0}, "on_each_pair's_order": {"agree": 3, "disagree": 0}}, "PBE0-D3(BJ) against ωB97M-V": {"on_each_member's_sign": {"agree": 3, "disagree": 0}, "on_each_pair's_order": {"agree": 3, "disagree": 0}, "mean_difference": -0.137, "mean_absolute_difference_as_percent_of_the_mean_size": 1.5, "mean_absolute_difference_in_changes_between_members_as_percent_of_their_mean_size": 2.8}, "r²SCAN-D4 against ωB97M-V": {"on_each_member's_sign": {"agree": 3, "disagree": 0}, "on_each_pair's_order": {"agree": 3, "disagree": 0}, "mean_difference": -0.363, "mean_absolute_difference_as_percent_of_the_mean_size": 3.9, "mean_absolute_difference_in_changes_between_members_as_percent_of_their_mean_size": 19.7}, "B2GP-PLYP-D3(BJ) against ωB97M-V": {"on_each_member's_sign": {"agree": 3, "disagree": 0}, "on_each_pair's_order": {"agree": 3, "disagree": 0}, "mean_difference": -0.15, "mean_absolute_difference_as_percent_of_the_mean_size": 1.6, "mean_absolute_difference_in_changes_between_members_as_percent_of_their_mean_size": 15.5}, "CCSD(T) against ωB97M-V": {"on_each_member's_sign": {"agree": 3, "disagree": 0}, "on_each_pair's_order": {"agree": 3, "disagree": 0}, "mean_difference": -0.0533, "mean_absolute_difference_as_percent_of_the_mean_size": 0.7, "mean_absolute_difference_in_changes_between_members_as_percent_of_their_mean_size": 10.6}}}, {"quantity": "the adiabatic electron affinity, in eV", "methods_and_checks": ["Single points in PySCF, in a triple-zeta basis with diffuse functions (quadruple zeta for CCSD(T)), on ωB97X-D3(BJ) structures, with a shared spin–orbit shift and, unless the value is vertical, zero-point energy. A member may never have been made. Each ion has the lowest form that any start reached. Other isomers weren't searched for, and may lie lower. The check that follows covers only the members that are marked as within it. On 36 measured adiabatic electron affinities of transition metals' compounds (mostly oxides and carbonyls, with only two halides), ωB97M-V is off by a mean of 0.20 eV (9.8%), which passes the limit of 12% that was set beforehand, as do its trends."], "members": [{"member": "TaF4(NH2)", "ωB97M-V": 0.81, "PBE0-D3(BJ)": 0.67, "r²SCAN-D4": 0.5, "B2GP-PLYP-D3(BJ)": 0.69, "CCSD(T)": 0.77}, {"member": "MoF4(NH2)", "ωB97M-V": 2.59, "PBE0-D3(BJ)": 2.4, "r²SCAN-D4": 2.16, "B2GP-PLYP-D3(BJ)": 2.45, "CCSD(T)": 2.56}, {"member": "WF4(NH2)", "ωB97M-V": 1.57, "PBE0-D3(BJ)": 1.39, "r²SCAN-D4": 1.18, "B2GP-PLYP-D3(BJ)": 1.45, "CCSD(T)": 1.57}], "agreement": {"margin": 0.05, "all methods": {"on_each_member's_sign": {"agree": 3, "disagree": 0}, "on_each_pair's_order": {"agree": 3, "disagree": 0}}, "PBE0-D3(BJ) against ωB97M-V": {"on_each_member's_sign": {"agree": 3, "disagree": 0}, "on_each_pair's_order": {"agree": 3, "disagree": 0}, "mean_difference": -0.17, "mean_absolute_difference_as_percent_of_the_mean_size": 10.3, "mean_absolute_difference_in_changes_between_members_as_percent_of_their_mean_size": 2.8}, "r²SCAN-D4 against ωB97M-V": {"on_each_member's_sign": {"agree": 3, "disagree": 0}, "on_each_pair's_order": {"agree": 3, "disagree": 0}, "mean_difference": -0.377, "mean_absolute_difference_as_percent_of_the_mean_size": 22.7, "mean_absolute_difference_in_changes_between_members_as_percent_of_their_mean_size": 6.7}, "B2GP-PLYP-D3(BJ) against ωB97M-V": {"on_each_member's_sign": {"agree": 3, "disagree": 0}, "on_each_pair's_order": {"agree": 3, "disagree": 0}, "mean_difference": -0.127, "mean_absolute_difference_as_percent_of_the_mean_size": 7.6, "mean_absolute_difference_in_changes_between_members_as_percent_of_their_mean_size": 1.1}, "CCSD(T) against ωB97M-V": {"on_each_member's_sign": {"agree": 3, "disagree": 0}, "on_each_pair's_order": {"agree": 3, "disagree": 0}, "mean_difference": -0.0233, "mean_absolute_difference_as_percent_of_the_mean_size": 1.4, "mean_absolute_difference_in_changes_between_members_as_percent_of_their_mean_size": 2.2}}}, {"quantity": "the peak of the total cross section for ionisation by electrons, in Å²", "methods_and_checks": ["The binary-encounter-Bethe (BEB) model, on PySCF's Hartree–Fock orbitals with its threshold moved to DFT's ionisation energy, or on G₀W₀'s levels from ωB97X-D3(BJ). Both have core potentials beyond Ne. On 1 measured peak cross section of a transition metal's compound, BEB on Hartree–Fock's levels is off by 0.30 Å² (2.0%), but that is too few to judge."], "members": [{"member": "TaF4(NH2)", "BEB on Hartree–Fock's levels": 9.14, "BEB on G₀W₀'s levels": 11.0}, {"member": "MoF4(NH2)", "BEB on Hartree–Fock's levels": 9.37, "BEB on G₀W₀'s levels": 11.7}, {"member": "WF4(NH2)", "BEB on Hartree–Fock's levels": 9.52, "BEB on G₀W₀'s levels": 11.7}], "agreement": {"BEB on G₀W₀'s levels against BEB on Hartree–Fock's levels": {"on_each_member's_sign": {"agree": 3, "disagree": 0}, "on_each_pair's_order": {"agree": 2, "disagree": 0, "too_close_to_tell": 1}, "mean_difference": 2.12, "mean_absolute_difference_as_percent_of_the_mean_size": 22.7, "mean_absolute_difference_in_changes_between_members_as_percent_of_their_mean_size": 123.7}}}, {"quantity": "the mean static electronic polarisability, in Å³", "methods_and_checks": ["ωB97M-V without its VV10 term, in PySCF, with all electrons in x2c-TZVPPall and diffuse functions. The polarisability is the electronic part alone, from the dipole in small static fields. The check that follows covers only the members that are marked as within it. On 16 measured polarisabilities (of hydrides, halides, three metallocenes and OsO4), ωB97M-V is off by a mean of 0.31 Å³ (3.6%), which passes the limit of 6% that was set beforehand, as do its trends."], "members": [{"member": "TaF4(NH2)", "ωB97M-V": 7.34}, {"member": "MoF4(NH2)", "ωB97M-V": 7.71}, {"member": "WF4(NH2)", "ωB97M-V": 7.56}]}]}